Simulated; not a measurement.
{"formula": "La2ZnNiO6", "space_group": "R-3", "property": "electronic permittivity and Born charges", "method": {"name": "HSE06 perturbation theory, with the ions held, on the structure from r²SCAN+U (U = 2.4 eV on Ni)", "program": "dft", "known_error": "In our tests of HSE06 on 19 crystals without moments, the electronic permittivity was typically 2% from the measured one, and at worst 35% too low."}, "notes": ["The indices and the reflectance, at normal incidence, hold well below the gap and above the vibrations, and the polarisability is by Clausius and Mossotti's relation. A single permittivity is a mean over directions, and the single index and the reflectance follow from the mean electronic permittivity. The principal indices are listed lowest first, and the birefringence is their spread.", "Tensors have x along a and y in the plane of a and b, and a Born tensor is that of the atom at its site's listed position, with a row for each direction of the field.", "The structure's stability wasn't tested in HSE06.", "The remaining notes are on the crystal's structure and ground state.", "In a compound of low-spin Fe, Co or Ni without moments, the gap in r²SCAN+U can be too wide as well as too narrow."], "caution": "Some of these results are doubtful; see the notes after them.", "values": {"electronic_permittivity": 6.53, "refractive_index": 2.56, "principal_refractive_indices": [2.538, 2.565, 2.565], "birefringence": 0.028, "reflectance_below_the_gap": 0.192, "electronic_polarisability_Å3_per_formula_unit": 17.8, "electronic_permittivity_tensor": [[6.58, 0, 0], [0, 6.58, 0], [0, 0, 6.44]], "born_charges_e": [{"site": "La", "mean": 4.28, "tensor": [[4.4, 0.28, 0], [-0.28, 4.4, 0], [0, 0, 4.04]]}, {"site": "Zn", "mean": 3.21, "tensor": [[3.25, -0.31, 0], [0.31, 3.25, 0], [0, 0, 3.13]]}, {"site": "Ni", "mean": 2.61, "tensor": [[2.64, 0.26, 0], [-0.26, 2.64, 0], [0, 0, 2.54]]}, {"site": "O", "mean": -2.4, "tensor": [[-2.33, -0.54, 0.52], [-0.37, -2.57, 0.41], [0.46, 0.6, -2.29]]}]}, "structure": {"cell": {"a": 5.503, "c": 13.16}, "sites": [["La", "6c", 0, 0, 0.2508], ["Zn", "3a", 0, 0, 0], ["Ni", "3b", 0, 0, 0.5], ["O", "18f", 0.0155, 0.4517, 0.2478]], "relaxed_in": "r²SCAN+U (U = 2.4 eV on Ni)", "starting_structure": "a calculated one from the Materials Project"}, "ground_state": {"method": "r²SCAN+U", "program": "dft", "energy_above_hull_meV_per_atom": 2, "magnetic_order": "none"}, "notes_on_the_results": {"notes": ["Where the gap without exact exchange is narrow or closed, as it is here, HSE06's electronic permittivity can be far off."]}, "run_times": {"this_property": ["HSE06 single point (10 atoms, 50 k-points): 19 s on 16 vCPUs (Intel Xeon Platinum 8259CL).", "HSE06 DFPT permittivity and Born charges with their ground state (10 atoms, 50 k-points, further k-points of its own for the field's response): 35 s on 16 vCPUs (Intel Xeon).", "Together these used 14 vCPU-minutes."]}}